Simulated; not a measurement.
{"material": "amorphous Zn₆₇Ga₂₆In₇ oxide", "family": "amorphous oxide semiconductors", "design": {"base": "Zn", "second": "In", "second_percent": 7, "third": "Ga", "third_percent": 26, "fourth": null, "fourth_percent": 0}, "nominal_atomic_percent": {"Ga": 12.01, "In": 3.23, "O": 53.81, "Zn": 30.95}, "method": "One cell of this glass, which learned potentials quenched from the melt and DFT then relaxed. One cell's values scatter about the glass's. Springs kept the hot anions from pairing. So fast a quench leaves more disorder than a real glass has, and the composition may really crystallise or unmix. VASP then calculated the cells in r²SCAN+rVV10 at one k-point, without spin. A learned potential proposes how the ions follow a strain or a field, and directions in which it slides are pinned. That can leave one cell's modulus a fifth too high. The moduli are Voigt's averages, an upper bound. Neighbours are counted within 1.32 times the cation's usual distance to its three nearest anions, and their means are over the cations. The mean bond length averages each kind of bond's median. The formation energy is from the elements' crystals and molecules, with no correction. The electrons' responses are plain r²SCAN's. The spectrum is of independent electrons on a finer mesh, with the empty bands raised by HSE06's shift. Tauc's line is fitted where α is 30,000 to 200,000 per cm, and no gap is given where it ends well below the cells' lowest transitions. The index is at 633 nm, from ε∞ in a finite field, with that spectrum's dispersion.", "check_against_measurements": {"summary": "Against measurements on dense films and bulk glasses of oxides and oxynitrides, this method's mean error, and its root-mean-square error in a change, were: density 1% low and 5% (45 cases); Young's modulus 18% low and 21% (29 cases); index 1% high and 3% (34 cases); dielectric constant κ 3% low and 37% (76 cases); Tauc gap 13% low and 23% (31 cases, and 1 with no value). Over amorphous materials of all sorts, they were 1% high and 2% for 50 bond lengths, and 1% high and 13% for 53 coordination numbers. No formation energy or thermal conductivity was compared.", "properties": {"density": {"bar": "met", "least_change_taken_as_resolved": "12%"}, "Young's modulus": {"bar": "missed, with an error in a change of 21% (23% among films), against a bar of 11% and 64% for predicting no change", "least_change_taken_as_resolved": "26%"}, "refractive index": {"bar": "missed, with an error in a change of 4.1% among films, against a bar of 3.5% and 19% for predicting no change", "least_change_taken_as_resolved": "7%"}, "dielectric constant κ": {"bar": "missed, with an error in a change of 37% (45% among films), against a bar of 15% and 90% for predicting no change", "least_change_taken_as_resolved": "57%"}, "mean bond length": {"bar": "missed, with an error in a change of 2.7% among films, against a bar of 2% and 22% for predicting no change", "least_change_taken_as_resolved": "4%"}, "mean coordination number": {"bar": "missed, with an error in a change of 13% (15% among films), against a bar of 10% and 69% for predicting no change", "least_change_taken_as_resolved": "17%"}}}, "atoms_in_the_cell": {"Ga": 12, "In": 4, "O": 55, "Zn": 31}, "density_g_per_cm3": 5.442, "youngs_modulus_gpa": 84.744, "mean_coordination": 4.255, "mean_bond_length_angstrom": 1.974, "formation_energy_ev_per_atom": -1.69, "bulk_modulus_gpa": 78.148, "shear_modulus_gpa": 32.118, "failures": [], "structure_from_the_learned_potential": {"cubic_cell_side_angstrom": 10.939, "positions_angstrom": {"Ga": [[1.209, 8.741, 10.139], [7.833, 9.008, 10.213], [3.311, 8.071, 3.41], [5.776, 8.118, 1.419], [7.468, 10.872, 5.383], [0.635, 5.833, 0.126], [6.461, 4.746, 4.597], [4.564, 8.0, 9.582], [5.375, 6.305, 7.112], [9.604, 1.887, 7.334], [10.248, 10.125, 4.162], [5.697, 3.241, 9.707]], "In": [[1.25, 5.212, 2.95], [0.062, 9.852, 7.466], [5.682, 0.142, 2.612], [3.251, 2.502, 0.801]], "O": [[8.095, 0.898, 6.842], [5.015, 9.833, 1.042], [5.027, 0.06, 7.512], [0.554, 0.428, 3.77], [5.177, 6.784, 10.813], [4.993, 3.666, 4.948], [3.559, 0.765, 10.364], [2.112, 10.47, 7.237], [10.524, 5.587, 4.273], [6.471, 1.471, 9.857], [10.834, 2.536, 6.047], [5.88, 3.166, 7.857], [8.351, 10.3, 0.447], [9.826, 2.959, 2.957], [5.88, 6.406, 5.319], [2.779, 2.487, 7.757], [8.365, 8.706, 8.522], [1.327, 2.577, 0.002], [1.841, 3.291, 3.404], [6.951, 1.695, 1.873], [10.415, 9.114, 5.666], [2.381, 9.385, 2.483], [10.037, 8.817, 2.898], [6.003, 9.265, 9.588], [8.687, 0.161, 4.045], [7.942, 4.178, 5.557], [0.251, 8.273, 8.711], [3.83, 5.277, 7.103], [1.694, 7.367, 6.535], [0.536, 7.622, 0.469], [10.636, 0.739, 8.361], [6.813, 5.976, 8.204], [6.634, 9.058, 2.946], [4.045, 9.0, 4.894], [0.94, 10.345, 0.154], [4.477, 3.818, 1.973], [10.079, 6.156, 6.935], [9.066, 5.846, 9.957], [2.338, 6.635, 4.023], [7.254, 4.853, 2.923], [4.597, 7.165, 2.454], [3.048, 1.274, 5.052], [7.485, 7.759, 0.66], [1.091, 5.221, 9.386], [4.006, 3.712, 10.153], [9.024, 3.405, 8.108], [3.036, 8.823, 10.076], [10.534, 5.006, 1.446], [3.748, 1.092, 2.346], [4.633, 7.934, 7.708], [2.197, 5.424, 1.106], [9.566, 2.251, 10.823], [6.935, 4.098, 10.769], [5.958, 0.638, 4.597], [7.048, 9.194, 5.909]], "Zn": [[9.075, 3.954, 9.971], [7.975, 1.238, 0.172], [8.882, 6.847, 8.293], [1.684, 1.594, 6.404], [0.206, 1.049, 10.263], [6.455, 9.221, 7.677], [7.455, 4.286, 7.408], [10.786, 3.059, 1.214], [4.086, 5.615, 1.154], [4.429, 0.078, 5.662], [9.164, 4.928, 2.964], [8.433, 1.761, 3.057], [4.248, 3.382, 6.73], [3.3, 0.626, 8.439], [5.335, 10.927, 10.315], [8.386, 9.067, 2.031], [6.01, 8.212, 4.614], [6.495, 1.296, 7.831], [10.864, 7.211, 5.411], [0.558, 9.082, 1.76], [3.022, 10.234, 0.696], [0.329, 2.323, 4.113], [7.141, 6.056, 10.41], [6.383, 3.65, 1.688], [0.779, 6.471, 8.011], [3.748, 2.852, 3.734], [9.839, 4.513, 5.899], [3.037, 8.789, 6.678], [2.889, 6.061, 5.717], [2.261, 3.714, 9.211], [2.421, 0.201, 3.514]]}}, "structure_relaxed_by_dft": {"cubic_cell_side_angstrom": 10.864, "positions_angstrom": {"Ga": [[1.192, 8.81, 9.962], [7.796, 8.896, 10.218], [3.379, 7.989, 3.33], [5.835, 7.962, 1.469], [7.418, 10.743, 5.414], [0.275, 5.903, 10.808], [6.403, 4.75, 4.559], [4.537, 7.92, 9.575], [5.379, 6.234, 7.182], [9.699, 1.92, 7.334], [10.235, 10.083, 4.187], [5.703, 3.198, 9.661]], "In": [[1.224, 5.334, 2.799], [9.81, 9.75, 7.634], [5.573, 10.856, 2.775], [3.243, 2.416, 0.749]], "O": [[8.309, 0.619, 6.946], [5.077, 9.669, 1.078], [5.136, 0.169, 7.462], [0.596, 0.469, 3.797], [5.199, 6.674, 10.744], [4.901, 3.735, 4.88], [3.63, 0.741, 10.266], [2.465, 10.663, 6.886], [10.419, 5.631, 4.133], [6.521, 1.445, 9.871], [10.803, 2.65, 6.007], [5.883, 3.083, 7.806], [8.397, 10.175, 0.498], [9.681, 2.967, 3.014], [5.927, 6.379, 5.395], [2.769, 2.519, 7.709], [8.562, 8.489, 8.63], [1.363, 2.64, 10.79], [1.7, 3.305, 3.021], [6.812, 1.62, 1.979], [10.458, 9.153, 5.753], [2.3, 9.227, 2.464], [10.081, 8.67, 3.008], [6.053, 9.168, 9.506], [8.639, 0.138, 4.071], [7.888, 4.031, 5.466], [0.588, 8.543, 8.284], [3.84, 5.203, 7.139], [1.586, 7.168, 6.264], [0.126, 7.744, 0.161], [10.686, 0.686, 8.3], [6.852, 5.839, 8.25], [6.731, 8.925, 2.974], [4.274, 9.199, 4.461], [0.986, 10.332, 0.184], [4.35, 3.788, 1.945], [9.905, 6.107, 6.805], [9.192, 5.699, 9.96], [2.523, 6.471, 3.943], [7.142, 4.883, 2.864], [4.656, 6.987, 2.446], [3.041, 1.487, 4.878], [7.54, 7.596, 0.692], [1.071, 5.275, 9.229], [4.028, 3.749, 10.111], [8.842, 3.227, 8.205], [3.02, 8.725, 10.125], [10.406, 4.962, 1.4], [3.693, 0.911, 2.196], [4.597, 7.824, 7.721], [2.025, 5.832, 0.966], [9.568, 2.15, 0.058], [6.959, 4.018, 10.765], [5.939, 0.679, 4.705], [7.135, 9.054, 6.033]], "Zn": [[8.989, 3.786, 10.061], [7.951, 1.188, 0.367], [8.765, 6.562, 8.254], [1.703, 1.595, 6.335], [0.268, 1.078, 10.205], [5.961, 9.251, 7.514], [7.441, 4.184, 7.315], [10.854, 3.02, 1.327], [3.928, 5.582, 1.051], [4.227, 0.069, 5.668], [9.045, 4.907, 2.83], [8.258, 1.81, 3.21], [4.251, 3.309, 6.665], [3.375, 0.703, 8.38], [5.397, 10.817, 10.346], [8.449, 8.965, 2.087], [6.052, 8.154, 4.643], [6.672, 1.274, 7.877], [10.646, 7.218, 5.265], [0.546, 8.91, 1.667], [3.052, 10.167, 0.76], [0.347, 2.36, 4.056], [7.148, 5.944, 10.444], [6.264, 3.567, 1.735], [0.724, 6.445, 7.831], [3.615, 2.965, 3.66], [9.784, 4.494, 5.671], [1.886, 8.938, 6.762], [3.013, 6.001, 5.677], [2.296, 3.816, 9.118], [2.436, 0.154, 3.488]]}}, "run_times": ["melt and quench on the learned potential PET-MAD-S 1.6 (with VASP's single points, to correct its pressure), 6 runs (97 to 104 atoms): 2,326 to 3,928 s each on 16 vCPUs (AMD EPYC).", "r²SCAN+rVV10 relaxation in VASP, 6 runs (97 to 104 atoms): 636 to 4,496 s each on 16 vCPUs (AMD EPYC, Intel Xeon).", "r²SCAN response to a field in VASP, 4 runs (97 to 104 atoms): 2,096 to 3,702 s each on 16 vCPUs (AMD EPYC).", "r²SCAN+rVV10 force constants in VASP, 4 runs (97 to 104 atoms): 1,541 to 2,701 s each on 16 vCPUs (AMD EPYC, Intel Xeon).", "r²SCAN+rVV10 elastic constants in VASP, 6 runs (97 to 104 atoms): 2,122 to 4,841 s each on 16 vCPUs (AMD EPYC).", "HSE06 levels in VASP, 4 runs (97 to 104 atoms): 252 to 518 s each on 16 vCPUs (AMD EPYC, Intel Xeon).", "r²SCAN optical spectrum in VASP, 4 runs (97 to 104 atoms): 1,270 to 2,389 s each on 16 vCPUs (AMD EPYC, Intel Xeon)."]}